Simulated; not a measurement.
{"formula": "C12H7N3OS", "space_group": "Cc", "property": "relaxed structure and formation energy", "method": {"name": "r²SCAN+rVV10", "program": "dft", "known_error": "On molecular and organic crystals with hydrogen in our tests, none with a Hubbard U, it put 14 formation energies 0.1 eV per atom below their measured enthalpies, and made volumes 5% too small, on average. Its competing phases and elements may have used any of our builds. Put on one zero, their energies agreed within 0.13 meV per atom in nine of ten, but about one magnetic run in fifty ended in another state."}, "notes": ["A learned potential took the relaxation's first steps, and DFT finished it. No distortion of lower symmetry was looked for, except any that an order of spins or orbitals brings, so the crystal may be unstable against one.", "The hull is built from a list of measured and predicted phases of these elements, in the same method. Most of those were relaxed by a learned potential and then loosely by DFT, which in a few left the potential's cell as it was.", "The formation energy leaves out zero-point energy, which matters with so much hydrogen.", "The cohesive energy is relative to free atoms, and not to free molecules.", "An organic compound can lie far above the hull and still keep, since its bonds change only over high barriers.", "The groups are judged by their atoms' distances, and leave out bonds to metals.", "A label such as C1 counts that element's sites, in the structure's order.", "The formation energy is relative to graphite, H₂ molecules, O₂ molecules, N₂ molecules and orthorhombic S₈.", "Our list of phases has no other structure of this formula, so none was compared.", "In a crystal of molecules, the gap in r²SCAN+rVV10 was typically 35 to 45% narrower than by G₀W₀ in our tests."], "values": {"formation_energy_eV_per_atom": 0.044, "energy_above_hull_meV_per_atom": 303, "cohesive_energy_eV_per_atom": 5.34, "band_gap_eV": 3.12, "gap_is_direct": false, "least_direct_gap_eV": 3.14, "density_g_per_cm3": 1.52, "volume_Å3_per_atom": 10.96, "magnetic_order": "none", "covalent_groups_of_non_metals_per_formula_unit": {"C12H7N3OS": 1}, "dimensions_of_bonding": 0, "is_polar": true, "nearest_neighbours_Å": {"C–H": 1.08, "C–N": 1.16, "C–O": 1.21, "C–C": 1.39, "C–S": 1.73}, "neighbours": {"C1, C2, C3, C4 and C12": "1 H at 1.08 Å and 2 C at 1.39 Å (C–C–C 118 to 120°)", "C5 and C8": "1 N at 1.16 Å and 1 C at 1.41 Å (N–C–C 174 to 180°)", "C6": "2 C at 1.39 Å and 1 N at 1.43 Å", "C7": "3 C (1 at 1.39 and 2 at 1.41 Å)", "C9": "1 N at 1.36 Å, 1 C at 1.39 Å (N–C–C 126°) and 1 S at 1.73 Å", "C10": "1 O at 1.21 Å, 1 N at 1.40 Å and 1 C at 1.50 Å", "C11": "2 H at 1.09 Å (109° apart), 1 C at 1.50 Å and 1 S at 1.80 Å (C–C–S 108°)", "H1, H2, H3, H4, H5, H6 and H7": "1 C at 1.08 to 1.09 Å", "O": "1 C at 1.21 Å", "N1 and N3": "1 C at 1.16 Å", "N2": "3 C (1 at 1.36, 1 at 1.40 and 1 at 1.43 Å)", "S": "2 C at 1.73 and 1.80 Å (92° apart)"}, "lowest_mixture_of_other_formulas": [{"formula": "C", "share_of_atoms": 0.451}, {"formula": "NH4CH2O2N", "space_group": "Ibam", "share_of_atoms": 0.229, "formation_energy_eV_per_atom": -0.731, "structure_is_from": "the Materials Project"}, {"formula": "C3H6N6", "space_group": "P2_1/c", "share_of_atoms": 0.139, "formation_energy_eV_per_atom": -0.23}, {"formula": "(NH4)2S5", "space_group": "P2_1/c", "share_of_atoms": 0.104, "formation_energy_eV_per_atom": -0.3, "structure_is_from": "the Materials Project"}, {"formula": "(NH4)2S", "space_group": "Fm-3m", "share_of_atoms": 0.076, "formation_energy_eV_per_atom": -0.377, "structure_is_from": "OQMD"}], "energy_above_that_mixture_meV_per_atom": 303}, "measured": ["Measured at 100 K: a = 16.979 Å, b = 9.407 Å, c = 7.034 Å and β = 103.93° (Akkurt et al., Acta crystallographica. Section E, Structure reports online, 2013; COD 2311163). The relaxed volume is 3.5% smaller. In the measured cell, the relaxed fractional coordinates put every atom but H within 0.09 Å of its measured place, and every H within 0.20 Å. A measured place of H is often rough, above all where it was found with X-rays, which hardly see H and put it too near the atom that it is bonded to.", "Measured: volume 11.36 Å³/atom (100 K, diffraction)."], "structure": {"cell": {"a": 16.902, "b": 9.311, "c": 6.882, "beta": 103.66}, "sites": [["C", "4a", 0, 0.0442, 0], ["C", "4a", 0.0066, 0.2859, 0.1302], ["C", "4a", 0.0809, 0.0523, 0.9901], ["C", "4a", 0.0875, 0.2957, 0.1207], ["C", "4a", 0.0993, 0.3134, 0.6675], ["C", "4a", 0.1231, 0.1788, 0.0498], ["C", "4a", 0.1851, 0.3024, 0.714], ["C", "4a", 0.2242, 0.3615, 0.5722], ["C", "4a", 0.2337, 0.2437, 0.8868], ["C", "4a", 0.2669, 0.1291, 0.1978], ["C", "4a", 0.3496, 0.1413, 0.1554], ["C", "4a", 0.463, 0.3396, 0.5697], ["H", "4a", 0.1113, 0.0364, 0.4358], ["H", "4a", 0.1228, 0.3919, 0.1669], ["H", "4a", 0.3731, 0.0335, 0.1419], ["H", "4a", 0.3915, 0.1983, 0.2751], ["H", "4a", 0.3998, 0.3482, 0.5767], ["H", "4a", 0.4661, 0.4464, 0.9555], ["H", "4a", 0.4785, 0.1237, 0.687], ["O", "4a", 0.252, 0.0753, 0.3449], ["N", "4a", 0.0293, 0.3281, 0.6146], ["N", "4a", 0.2071, 0.1874, 0.0424], ["N", "4a", 0.2565, 0.41, 0.4562], ["S", "4a", 0.3385, 0.2364, 0.9227]], "relaxed_in": "r²SCAN+rVV10", "before_relaxation": {"source": "a measured one from the Crystallography Open Database", "space_group": "Cc", "cell": {"a": 16.979, "b": 9.407, "c": 7.034, "beta": 103.93}, "sites": [["C", "4a", 0, 0.0491, 0], ["C", "4a", 0.0095, 0.2848, 0.1379], ["C", "4a", 0.0808, 0.0558, 0.9903], ["C", "4a", 0.0898, 0.2932, 0.1281], ["C", "4a", 0.1003, 0.3131, 0.6776], ["C", "4a", 0.1239, 0.1787, 0.0533], ["C", "4a", 0.1869, 0.3016, 0.7258], ["C", "4a", 0.2266, 0.3615, 0.5869], ["C", "4a", 0.2344, 0.2432, 0.8932], ["C", "4a", 0.268, 0.1278, 0.1986], ["C", "4a", 0.3506, 0.1388, 0.1578], ["C", "4a", 0.4647, 0.3366, 0.5741], ["H", "4a", 0.1058, 0.0221, 0.4417], ["H", "4a", 0.1209, 0.376, 0.1718], ["H", "4a", 0.3726, 0.0427, 0.145], ["H", "4a", 0.3883, 0.189, 0.2663], ["H", "4a", 0.4095, 0.3419, 0.5811], ["H", "4a", 0.4688, 0.4664, 0.9559], ["H", "4a", 0.4851, 0.1376, 0.6884], ["O", "4a", 0.2528, 0.0753, 0.3422], ["N", "4a", 0.0313, 0.3278, 0.625], ["N", "4a", 0.2081, 0.1859, 0.0464], ["N", "4a", 0.258, 0.4104, 0.4747], ["S", "4a", 0.3396, 0.2364, 0.9319]]}}, "notes_on_the_results": {"notes": ["The strongest bonds, judged by their lengths, form separate C₁₂H₇ON₃S groups, and the shortest contact between those is H–H at 2.27 Å. Between atoms other than H it is O–N at 2.98 Å.", "No moments survive from a start with parallel spins.", "The band gap is indirect, from the zone-boundary point k = (1, 0, 0) to Γ. The least direct gap lies at the zone-boundary point k = (1, 0, 0). Here k is in the reciprocal axes of the conventional cell."]}, "run_times": {"relaxation_and_ground_state": ["The learned potential PET-MAD, first guess at the structure, which DFT may not use (48 atoms): 35 s on 4 vCPUs (AMD EPYC).", "r²SCAN+rVV10 single point (48 atoms, 24 k-points, spin-polarised): 19 s on 16 vCPUs (AMD EPYC).", "r²SCAN+rVV10 relaxation, 2 runs (48 atoms): 20 s (75 k-points, 2 steps) and 42 s (24 k-points, 13 steps) on 16 vCPUs (AMD EPYC).", "r²SCAN+rVV10 single point with band energies, 2 runs (48 atoms, 24 k-points): 10 s (bands at 10 k-points) and 30 s (bands at 65 k-points) on 16 vCPUs (AMD EPYC).", "Together these used 35 vCPU-minutes."]}}